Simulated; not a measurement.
{"formula": "NaCaAlSi2O7", "space_group": "P2_1", "property": "effective masses", "method": {"name": "r²SCAN without spin–orbit coupling or phonons, as the bare bands' conductivity masses, averaged over each edge's carriers at 300 K", "program": "The DFT code and BoltzTraP2 26.3.1", "known_error": "We have no test on bands as narrow as its holes', whose masses depend strongly on the functional, and whose real carriers often hop as small polarons, while in our tests the electrons' masses of 12 semiconductors were 8% off HSE06's."}, "notes": ["A carrier's mass is the harmonic mean over directions.", "The distance to the next band is the least at one k-point, among the states within 0.1 eV of the edge.", "Coordinates of k are in the reciprocal axes of the conventional cell.", "The remaining notes are on the crystal's structure and ground state.", "The gap in r²SCAN is typically 20 to 30% too narrow, by our tests."], "caution": "The crystal's structure or ground state is in some doubt; see the notes after the results.", "values": {"electron_mass_mₑ": 0.48, "electron_masses_by_direction_mₑ": {"along c": 0.46, "along b": 0.46, "along a": 0.54}, "electron_density_of_states_mass_mₑ": 0.48, "effective_density_of_conduction_states_at_300_K_per_cm3": 8.2e+18, "conduction_bottom_at": "Γ", "distance_to_the_next_conduction_band_eV": 1.74, "hole_mass_mₑ": 5.6, "hole_masses_by_direction_mₑ": {"along a": 3.1, "along b": 8.0, "along c": 12}, "hole_density_of_states_mass_mₑ": 5.6, "effective_density_of_valence_states_at_300_K_per_cm3": 3.3e+20, "valence_top_at": "zone-boundary point k = (0.5, 0, 0)", "distance_to_the_next_valence_band_eV": 0.0}, "structure": {"cell": {"a": 5.047, "b": 7.615, "c": 7.637, "beta": 91.11}, "sites": [["Na", "2a", 0.0113, 0, 0.4289], ["Ca", "2a", 0.0111, 0.3161, 0.0951], ["Al", "2a", 0.4993, 0.1609, 0.7546], ["Si", "2a", 0.4572, 0.8024, 0.6104], ["Si", "2a", 0.4473, 0.518, 0.8944], ["O", "2a", 0.2392, 0.0188, 0.0854], ["O", "2a", 0.2292, 0.3072, 0.3723], ["O", "2a", 0.2929, 0.5847, 0.0715], ["O", "2a", 0.3112, 0.982, 0.6785], ["O", "2a", 0.3105, 0.3286, 0.8505], ["O", "2a", 0.3316, 0.7558, 0.4186], ["O", "2a", 0.3279, 0.6521, 0.7427]], "relaxed_in": "r²SCAN", "starting_structure": "a calculated one from the Materials Project"}, "ground_state": {"method": "r²SCAN", "program": "dft", "energy_above_hull_meV_per_atom": 1, "magnetic_order": "none"}, "notes_on_the_results": {"notes": ["The remaining notes are on the crystal's structure and ground state.", "Learned potentials relaxed some other structures of this formula and put them higher, and DFT didn't calculate them, so one may still be lower."]}, "run_times": {"this_property": ["r²SCAN single point with band energies, 5 runs (24 atoms, 45 k-points): from 15 s (bands at 63 k-points) to 59 s (bands at 160 k-points) on 16 vCPUs (Intel Xeon), summing to 2.5 min.", "BoltzTraP2, band interpolation and Boltzmann transport (24 atoms, 7 bands, 422 irreducible k-points): 6 s on 4 vCPUs (Intel Xeon).", "Together these used 41 vCPU-minutes."]}}